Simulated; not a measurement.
{"formula": "Ge3N4", "space_group": "Fd-3m", "property": "an insulator's quasiparticle gap, as photoemission measures it", "method": {"name": "G₀W₀, starting from the crystal as relaxed in r²SCAN", "program": "dft", "settings": {"start": "HSE06"}, "as_run": ["G₀W₀ from HSE06, by the DFT code, on the structure that r²SCAN relaxed in the DFT code, with the screening's full dependence on frequency and without spin–orbit coupling or phonons."], "by_quantity": ["band gap, least direct gap: G₀W₀ from HSE06"], "in_general": "One step of many-body perturbation theory corrects a starting functional's band edges for screened exchange and correlation. Excitons, phonons and spin–orbit coupling, which usually lower absorption edges, are left out. Started from r²SCAN it averaged 0.1 eV above 24 simple solids' measured gaps, and started from HSE06 0.3, scattering by 0.2. From r²SCAN, shallow filled d levels left gaps too narrow, by 1.4 eV in CuCl and 0.5 in ZnO, probably partly because our basis is incomplete. The DFT code calculates the quasiparticle levels. Our own scripts extrapolate them in plane waves and k-points, interpolate the corrections onto the crystal's denser bands, and for heavy atoms may estimate spin–orbit coupling from its effect in r²SCAN."}, "notes": ["G₀W₀ from HSE06, by the DFT code, on the structure that r²SCAN relaxed in the DFT code, with the screening's full dependence on frequency and without spin–orbit coupling or phonons."], "caution": "Some of these results are doubtful; see the notes after them.", "structure": {"origin_choice": 2, "cell": {"a": 8.215}, "sites": [["Ge", "8a", 0.125, 0.125, 0.125], ["Ge", "16d", 0.5, 0.5, 0.5], ["N", "32e", 0.2581, 0.2581, 0.2581]], "relaxed_in": "r²SCAN", "starting_structure": "a calculated one from the Materials Project"}, "values": {"band_gap_by_G₀W₀_from_HSE06_in_eV": 3.91, "least_direct_gap_by_G₀W₀_from_HSE06_in_eV": 3.94, "excess_of_the_least_direct_gap_over_the_band_gap_by_G₀W₀_from_HSE06_in_eV": 0.02}, "notes_on_the_results": {"notes": ["Band gap by G₀W₀: 3.91 eV, indirect, from a point near k = (0.57, 0.57, 0) to Γ. The least direct gap is 3.94 eV, at Γ. Other k-points, in another valley or along a flat band, lie so near an edge in energy that whether the gap is direct is too close to tell. Taken at face value, the valence band is 0.02 eV lower at Γ than at a point near k = (0.57, 0.57, 0). Here k is in the reciprocal axes of the conventional cell.", "In HSE06, G₀W₀'s two edge states lie 3.44 eV apart. With bare exact exchange in place of HSE06's exchange and correlation they would lie 10.4 eV apart, so screening takes back 6.5 eV. The quasiparticles' weights Z are 0.81 at the top and 0.84 at the bottom.", "Convergence: 27 k-points, with the screening and the empty bands cut off at 100 eV, give an unconverged 3.58 eV. Extrapolating the mesh, from 16 and 27 points, changes that by +0.03 eV. Extrapolating the basis, by runs with harder PAW files and cutoffs of up to 260 eV on a coarser mesh, from r²SCAN, and by a remainder that is fitted to higher cutoffs in small cells, changes it by +0.31 eV. An edge lies between the mesh's points, where the correction is interpolated. The numerical error is about ±0.07 eV, mostly from the basis.", "Spin–orbit coupling narrows r²SCAN's gap by 0.02 eV."], "on_the_method": {"caveats": ["An edge lies between the mesh's points, where the correction is interpolated. The numerical error is about ±0.07 eV, mostly from the basis."], "uncertainty_of_the_calculation": {"band gap": "0.07 eV"}}}, "run_times": {"this_calculation": ["G₀W₀@HSE06 quasiparticle energies with their ground state, 2 runs (14 atoms, 377 bands, 100 eV screening cutoff): 3.5 min (16 k-points) and 5.8 min (3×3×3 k-mesh) on 4 vCPUs (AMD EPYC).", "G₀W₀@r²SCAN quasiparticle energies with their ground state, 4 runs (14 atoms, 4 k-points): from 31 s (377 bands, 100 eV screening cutoff) to 5.7 min (1,381 bands, 260 eV screening cutoff) on 4 vCPUs (AMD EPYC), summing to 9.1 min.", "r²SCAN single point with band energies, 2 runs (14 atoms, 4×4×4 k-mesh): 4 s (bands at 4 k-points) and 4 s (bands at 2 k-points) on 4 vCPUs (AMD EPYC).", "r²SCAN+SOC single point with band energies (14 atoms, 4×4×4 k-mesh, with a search for the band edges over many further k-points): 38 s on 16 vCPUs (AMD EPYC).", "Together these used 84 vCPU-minutes."]}}